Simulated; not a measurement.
{"formula": "In4GeSb2Te", "space_group": "I-42m", "property": "vacancy", "of": {"defect": "In vacancy", "charge": 0}, "method": {"name": "r²SCAN+rVV10 supercell, relaxed in a fixed cell", "program": "dft", "known_error": "In 25 pure metals the vacancy's energy was 0.3 eV from the measured one on average and up to 1.1 eV off, and five vacancies other than O's in compounds with a gap were 0.2 to 1.1 eV too low; no alloy or metallic compound was checked, and of magnetic compounds only two oxides, whose O vacancies were 0.3 and 0.9 eV too high."}, "notes": ["It is in a supercell of 64 atoms that repeats every 12.9 Å.", "This functional tends to spread holes that may really be localised, with a distortion and a deep level, and no starting structure was made to localise a single one.", "Only the neutral defect was calculated, though in a crystal with a gap a charged one may cost less.", "The values leave out spin–orbit coupling.", "The remaining notes are on the crystal's structure and ground state.", "Without spin–orbit coupling, a narrow gap in r²SCAN+rVV10 of a compound of Sb, Te, Hg or Tl can be too wide as well as too narrow.", "With spin–orbit coupling a gap in r²SCAN+rVV10 is usually too narrow, so it needn't be nearer the real one than the gap without."], "caution": "Some of these results are doubtful; see the notes after them.", "structure": {"cell": {"a": 6.442, "c": 12.903}, "sites": [["In", "8i", 0.2283, 0.2283, 0.1225], ["Ge", "2a", 0, 0, 0], ["Sb", "4d", 0, 0.5, 0.25], ["Te", "2b", 0, 0, 0.5]], "relaxed_in": "r²SCAN+rVV10", "starting_structure": "a calculated one from the Materials Project"}, "values": {"formation_energy_with_its_atom_put_in_its_element_eV": 2.5, "the_same_with_no_atom_moved_eV": 3.13, "element_as": "fcc In (space group Fm-3m)", "change_of_net_moment_muB": null}, "ground_state": {"method": "r²SCAN+rVV10", "program": "dft", "energy_above_hull_meV_per_atom": 6, "magnetic_order": "none"}, "notes_on_the_results": {"notes": ["Relaxing moves the nearest atoms: 1 Ge by 0.13 Å outwards; 2 Sb by 0.51 Å inwards; 1 Te by 0.17 Å inwards.", "It has no moment in this cell, where both spins share an odd number of electrons equally, though a lone vacancy would have at least one unpaired. The crystal's gap in r²SCAN+rVV10 is 0.14 eV, and the vacancy leaves 1.0 holes in the valence band or near it. Electrons or holes crowd the band of so small a cell, and an estimate of that, 0.03 eV, has been taken off the energy.", "A learned potential (PET-OMat) gave DFT its first guess, and found no other low minimum by pushing the atoms around this vacancy. From the undistorted crystal, DFT reached the same energy.", "The crystal lies above a mixture that has elemental In, so In's chemical potential in it may be above the element's, which would raise the energy by as much."]}, "run_times": {"this_property": ["The learned potential PET-OMat, relaxations of a supercell with a vacancy (63 atoms, 1 defect position): 33 s on 16 vCPUs (AMD EPYC).", "r²SCAN+rVV10 relaxation in a fixed cell, 3 runs (9 k-points): from 63 s (64 atoms, 5 steps) to 1.9 min (63 atoms, 10 steps) on 16 vCPUs (AMD EPYC), summing to 4.4 min.", "r²SCAN+rVV10 single point, 6 runs (63 atoms): from 38 s (9 k-points) to 2.2 min (9 k-points, spin-polarised) on 16 vCPUs (AMD EPYC), summing to 8.5 min.", "r²SCAN+rVV10 single point, 2 runs (8 atoms): 12 s (72 k-points) and 15 s (128 k-points) on 4 vCPUs (AMD EPYC).", "Together these used 3.6 vCPU-hours.", "Its runs, timed or not, include those on the perfect crystal, but not any shared ones behind its element's energy."]}}